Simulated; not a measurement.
{"formula": "NaIBr3", "space_group": "P-1", "property": "orbital make-up of the electronic states", "method": {"name": "r²SCAN+rVV10, with Löwdin's projections of the states", "program": "our DFT code", "known_error": "In our tests on 61 crystals, our DFT code and VASP agreed within 0.05 eV on a centre and 1 point on a share nine times in ten, but another choice of orbitals often changes a share by 10 to 60% of itself, and typically moves a centre by 0.1 eV, or by 0.3 for an early metal's d and 0.7 for a metal's p."}, "notes": ["Our DFT code projects the states on free atoms' orbitals, made orthogonal by Löwdin's method, and our own script averages over energy, so counts and shares are approximate.", "A shell's centre is the mean energy of the middle 80% of its filled states, over all its element's atoms, and its marks are the means around their 10% and 90% points. Its count includes its share of the bonds, so a formally empty shell has one too.", "Energies are from the valence-band top, and states are counted down to −17 eV. A shell may have gaps between its marks, so its centre is a mean and needn't be a level. Weight in a distant band can pull a mark far out, and the centre too.", "The shares of the highest filled and the lowest empty state are means over any states that are degenerate with them. Those within 0.3 eV can differ, since a flatter band nearby can outweigh that state.", "The rest of the states lies in shells that aren't named, such as most elements' outer s, or in no orbital, as between the atoms. Most metals' empty p shells aren't projected on, so their neighbours' counts and shares take in part of that weight.", "These states are calculated without spin–orbit coupling, which would split Br 4p and I 5p.", "The remaining notes are on the crystal's structure and ground state.", "The gap of a halide in r²SCAN+rVV10 is typically 25 to 35% too narrow, by our tests.", "With spin–orbit coupling a gap in r²SCAN+rVV10 is usually too narrow, so it needn't be nearer the real one than the gap without."], "caution": "The crystal's structure or ground state is in some doubt; see the notes after the results.", "values": {"filled_shells": {"I 5p": {"electrons_per_atom": 4.7, "centre_eV": -2.12, "lower_mark_eV": -4.8, "upper_mark_eV": -0.3}, "Br 4p": {"electrons_per_atom": 5.3, "centre_eV": -2.05, "lower_mark_eV": -4.3, "upper_mark_eV": -0.7}}, "shares_within_0.3_eV_of_the_valence_band_top_percent": {"I 5p": 52, "Br 4p": 46, "the rest": 2}, "shares_within_0.3_eV_of_the_conduction_band_bottom_percent": {"Br 4p": 57, "I 5p": 37, "the rest": 7}, "shares_of_the_highest_filled_state_percent": {"I 5p": 50, "Br 4p": 48, "the rest": 2}, "shares_of_the_lowest_empty_state_percent": {"I 5p": 51, "Br 4p": 43, "the rest": 6}}, "structure": {"cell": {"a": 6.212, "b": 7.993, "c": 7.799, "alpha": 72.32, "beta": 72.22, "gamma": 63.91}, "sites": [["Na", "2i", 0.1955, 0.4232, 0.193], ["I", "2i", 0.229, 0.8902, 0.6809], ["Br", "2i", 0.0961, 0.2676, 0.5875], ["Br", "2i", 0.2928, 0.0376, 0.0946], ["Br", "2i", 0.3514, 0.5056, 0.7932]], "relaxed_in": "r²SCAN+rVV10", "starting_structure": "a calculated one from the Alexandria database"}, "ground_state": {"method": "r²SCAN+rVV10", "program": "our DFT code", "energy_above_hull_meV_per_atom": 36, "magnetic_order": "none"}, "notes_on_the_results": {"notes": ["The remaining notes are on the crystal's structure and ground state.", "The crystal's relaxation moved far from the starting structure."]}, "run_times": {"this_property": ["Our DFT code, r²SCAN+rVV10 single point with density of states (10 atoms, 80 k-points, 640-point k-mesh for the density of states): 38 s on 16 vCPUs (Intel Xeon)."]}}